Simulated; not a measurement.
{"formula": "Ca2Ag3GaAl4", "space_group": "P-4m2", "property": "relaxed structure and formation energy", "method": {"name": "r²SCAN", "program": "dft", "known_error": "On alloys and other crystals with few anions or none in our tests, it missed measured formation enthalpies by 0.05 eV per atom and volumes by 1.5% on average. Its competing phases and elements may have used any of our builds. Put on one zero, their energies agreed within 0.13 meV per atom in nine of ten, but about one magnetic run in fifty ended in another state."}, "notes": ["A learned potential took the relaxation's first steps, and DFT finished it. No distortion of lower symmetry was looked for, except any that an order of spins or orbitals brings, so the crystal may be unstable against one.", "The hull is built from a list of measured and predicted phases of these elements, in the same method. Most of those were relaxed by a learned potential and then loosely by DFT, which in a few left the potential's cell as it was.", "In our tests the cohesive energies of 22 transition metals missed by 0.4 eV per atom on average, and a compound carries its elements' errors in proportion.", "The states at the Fermi level are averaged over about 0.1 eV.", "A label such as Ag1 counts that element's sites, in the structure's order.", "The formation energy is relative to fcc Ca, fcc Ag, α-Ga and fcc Al.", "Our list of phases has no other structure of this formula, so none was compared."], "structure": {"cell": {"a": 4.285, "c": 11.142}, "sites": [["Ca", "2g", 0, 0.5, 0.249], ["Ag", "1a", 0, 0, 0], ["Ag", "2g", 0, 0.5, 0.6369], ["Ga", "1b", 0.5, 0.5, 0], ["Al", "1c", 0.5, 0.5, 0.5], ["Al", "1d", 0, 0, 0.5], ["Al", "2g", 0, 0.5, 0.865]], "relaxed_in": "r²SCAN", "before_relaxation": {"source": "a calculated one from the Alexandria database", "space_group": "P-4m2", "cell": {"a": 4.295, "c": 11.303}, "sites": [["Ca", "2g", 0, 0.5, 0.2482], ["Ag", "1a", 0, 0, 0], ["Ag", "2g", 0, 0.5, 0.6384], ["Ga", "1b", 0.5, 0.5, 0], ["Al", "1c", 0.5, 0.5, 0.5], ["Al", "1d", 0, 0, 0.5], ["Al", "2g", 0, 0.5, 0.8644]]}}, "values": {"formation_energy_eV_per_atom": -0.286, "energy_above_hull_meV_per_atom": 63, "cohesive_energy_eV_per_atom": 3.28, "band_gap_eV": 0.0, "states_at_fermi_level_per_eV_per_atom": 0.42, "unenhanced_sommerfeld_coefficient_mJ_per_K2_per_mol_of_atoms": 1.0, "density_g_per_cm3": 4.72, "volume_Å3_per_atom": 20.46, "magnetic_order": "none", "dimensions_of_bonding": 3, "is_polar": false, "nearest_neighbours_Å": {"Ag–Al": 2.54, "Ga–Al": 2.62, "Ca–Al": 3.29}, "neighbours": {"Ca": "8 Al (4 at 3.29 and 4 at 3.52 Å), 6 Ag (4 at 3.29 and 2 at 3.51 Å) and 2 Ga at 3.51 Å", "Ag1": "4 Al at 2.62 Å, 4 Ga at 3.03 Å and 4 Ca at 3.51 Å [distorted cuboctahedron]", "Ag2": "5 Al (1 at 2.54 and 4 at 2.63 Å) and 4 Ca at 3.29 Å", "Ga": "4 Al at 2.62 Å, 4 Ag at 3.03 Å and 4 Ca at 3.51 Å [distorted cuboctahedron]", "Al1 and Al2": "4 Ag at 2.63 Å, 4 Al at 3.03 Å and 4 Ca at 3.52 Å [distorted cuboctahedron]", "Al3": "3 Ag (1 at 2.54 and 2 at 2.62 Å), 2 Ga at 2.62 Å and 4 Ca at 3.29 Å"}, "lowest_mixture_of_other_formulas": [{"formula": "CaAg2Al3", "space_group": "P6/mmm", "share_of_atoms": 0.8, "formation_energy_eV_per_atom": -0.302, "structure_is_from": "Alexandria"}, {"formula": "CaGa2", "space_group": "P6_3/mmc", "share_of_atoms": 0.1, "formation_energy_eV_per_atom": -0.601, "structure_is_from": "the Materials Project"}, {"formula": "CaAgGa", "space_group": "Imm2", "share_of_atoms": 0.1, "formation_energy_eV_per_atom": -0.464, "structure_is_by_analogy": true}], "energy_above_that_mixture_meV_per_atom": 63}, "notes_on_the_results": {"notes": ["No lower state came from starting with parallel spins."]}, "run_times": {"relaxation_and_ground_state": ["The learned potential PET-MAD, first guess at the structure, which DFT may not use (10 atoms): 14 s on 4 vCPUs (AMD EPYC).", "r²SCAN single point, 5 runs (10 atoms): from 11 s (144 k-points, light settings) to 20 s (432 k-points) on 4 vCPUs (AMD EPYC), summing to 80 s.", "r²SCAN relaxation, 2 runs (10 atoms, 5 steps): 9 s (196 k-points) and 14 s (432 k-points) on 16 vCPUs (AMD EPYC).", "r²SCAN single point with band energies (10 atoms, 256 k-points, bands at 121 k-points): 14 s on 16 vCPUs (AMD EPYC).", "Together these used 16 vCPU-minutes."]}}